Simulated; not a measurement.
{"series": "Layers of Co(Cp)* (Cp is cyclopentadienyl, C5H5), on the faces of conductors", "what_changes": "the face", "about": "These values are gathered from the members' own records, and the series may have further members that aren't given here. A pair of members is compared in the methods that have both. The methods disagree on it if two put it in opposite orders, each by more than any stated margin, and it's otherwise too close to tell if one is within that margin. Signs are counted likewise. A percentage is null where the mean size is within the margin. Agreement between methods doesn't show that they're right.", "quantities": [{"quantity": "the rise in the mean energy of a copy from a lone one to 1.5 a nm², with the layer's energy taken as linear between the calculated counts, in eV", "methods_and_checks": ["Plane-wave PAW DFT. rev-vdW-DF2 made the structures and vibrations, from starts that learned potentials proposed, and r²SCAN+rVV10, optB88-vdW and RPBE are single points on those structures. optB88-vdW is close kin to rev-vdW-DF2, so their agreement shows little. RPBE has no dispersion, so it binds large fragments too weakly, to the slab and to each other. A star marks what is adsorbed. Energies are electronic, with no zero-point energy unless they say so. PET-MAD ran with D3 dispersion. Each layer is the lowest that was found with every copy whole and touching the slab, and with no atom of the slab over about 1.8 Å from its site. It has to repeat with the cell, so an order that doesn't fit is missed. Copies may not come within bonding distance, of about 1.25 single bonds, except by metal, Si or B atoms, or as bare P. Nothing here tests a layer against breaking up, or against a compound of the film. Against the 7 densest layers seen in vacuum on Ru and Rh, the mean absolute error was 0.10 of a layer (17% of the mean size) in rev-vdW-DF2, 0.14 (23%) in r²SCAN+rVV10, 0.10 (17%) in optB88-vdW and 0.08 (14%) in RPBE. Ours end where one more molecule binds by under 30 kT, partly at assumed temperatures, and Cl's and Br's were 56% and 31% too dense in rev-vdW-DF2, though slow sticking may limit the measured ones. Against 2 measured falls of binding with coverage on Ru, the mean absolute error was 0.18 eV (41% of the mean size) in rev-vdW-DF2, 0.15 (34%) in r²SCAN+rVV10, 0.18 (40%) in optB88-vdW and 0.07 (16%) in RPBE. So rev-vdW-DF2 met our pass mark (20% in the layers, and 0.2 eV and 50% in the falls). No measured case was of a large ligand, or on Mo or a compound."], "members": [{"member": "Co(0001)", "note": "Its own record lists doubts.", "rev-vdW-DF2": 0.04, "r²SCAN+rVV10": -0.11, "optB88-vdW": 0.02, "RPBE": 0.01}, {"member": "CoAl(110)", "note": "Its own record lists doubts.", "rev-vdW-DF2": 0.04, "r²SCAN+rVV10": 0.06, "optB88-vdW": 0.02, "RPBE": 0.16}, {"member": "CoSi(100)", "note": "Its own record lists doubts.", "rev-vdW-DF2": 0.01, "r²SCAN+rVV10": 0.01, "optB88-vdW": 0.0, "RPBE": 0.14}, {"member": "CoSi₂(110)", "note": "Its own record lists doubts.", "rev-vdW-DF2": 0.0, "r²SCAN+rVV10": 0.02, "optB88-vdW": -0.02, "RPBE": 0.04}, {"member": "CoSi₂(111)", "note": "Its own record lists doubts.", "rev-vdW-DF2": 0.11, "r²SCAN+rVV10": 0.11, "optB88-vdW": 0.1, "RPBE": 0.13}], "agreement": {"margin": 0.03, "all methods but RPBE": {"on_each_member's_sign": {"agree": 1, "disagree": 1, "too_close_to_tell": 3}, "on_each_pair's_order": {"agree": 5, "disagree": 1, "too_close_to_tell": 4}}, "all methods": {"on_each_member's_sign": {"agree": 1, "disagree": 1, "too_close_to_tell": 3}, "on_each_pair's_order": {"agree": 3, "disagree": 1, "too_close_to_tell": 6}}, "r²SCAN+rVV10 against rev-vdW-DF2": {"on_each_member's_sign": {"agree": 2, "disagree": 1, "too_close_to_tell": 2}, "on_each_pair's_order": {"agree": 5, "disagree": 1, "too_close_to_tell": 4}, "mean_difference": -0.022, "mean_absolute_difference_as_percent_of_the_mean_size": 95.0, "mean_absolute_difference_in_changes_between_members_as_percent_of_their_mean_size": 144.0}, "optB88-vdW against rev-vdW-DF2": {"on_each_member's_sign": {"agree": 1, "disagree": 0, "too_close_to_tell": 4}, "on_each_pair's_order": {"agree": 6, "disagree": 0, "too_close_to_tell": 4}, "mean_difference": -0.016, "mean_absolute_difference_as_percent_of_the_mean_size": 40.0, "mean_absolute_difference_in_changes_between_members_as_percent_of_their_mean_size": 12.0}, "RPBE against rev-vdW-DF2": {"on_each_member's_sign": {"agree": 2, "disagree": 0, "too_close_to_tell": 3}, "on_each_pair's_order": {"agree": 3, "disagree": 0, "too_close_to_tell": 7}, "mean_difference": 0.056, "mean_absolute_difference_as_percent_of_the_mean_size": 170.0, "mean_absolute_difference_in_changes_between_members_as_percent_of_their_mean_size": 168.0}}}]}